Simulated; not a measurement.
{"formula": "La2Bi4O9", "space_group": "C2", "property": "phonon spectrum", "method": {"name": "harmonic phonons by finite displacements in r²SCAN", "program": "Our DFT code for the forces and phonopy 4.13 for the interpolation, with our own scripts for the force constants and sums", "known_error": "In our tests of r²SCAN, 11 of 136 crystals with a measured structure had an imaginary mode, and in 7 crystals whose lowest mode was at 20i to 73i cm⁻¹, VASP's lay within 9 cm⁻¹ of it."}, "notes": ["The force constants are from frozen waves at 6 distinct wavevectors, on a superlattice that is at least 8 Å across.", "The LO–TO splitting is from Born charges and ε∞ found by perturbation theory in our DFT code with r²SCAN.", "The optical frequencies at Γ are without the shift of the longitudinal modes.", "The zone's boundary is listed only where a wave doubles the cell.", "The dispersion's lines are in the reciprocal axes of the conventional cell, and run from Γ up to the wave that doubles the primitive cell. A point with * is interpolated, which is least sure for the lowest branches, and can make a real mode imaginary. At ζ = 0 the longitudinal modes have their shift for that direction. On a superlattice under 10 Å across, a low mode with * can be off by half or more, as one was in our test of HfVGe.", "A negative frequency is an imaginary one.", "Wavevectors q are in the reciprocal axes of the conventional cell.", "The vibrations are calculated without spin–orbit coupling, which can shift them with such heavy atoms.", "The remaining notes are on the crystal's structure and ground state.", "The gap in r²SCAN is typically 20 to 30% too narrow, by our tests."], "caution": "Some of these results are doubtful; see the notes after them.", "values": {"has_imaginary_modes": true, "most_imaginary_frequency_cm-1": -120, "most_imaginary_at": "q = (1, 0, 1/2)", "highest_frequency_cm-1": 601, "optical_frequencies_at_gamma_cm-1": [58, 61, 64, 83, 84, 86, 90, 92, 95, 103, 112, 115, 147, 150, 153, 171, 196, 208, 210, 224, 252, 253, 269, 274, 295, 303, 319, 334, 336, 339, 344, 370, 377, 384, 389, 404, 431, 454, 486, 514, 547, 595], "highest_longitudinal_frequency_at_gamma_cm-1": 600, "frequencies_at_zone_boundary_cm-1": {"q = (1, 0, 1/2)": [-120, 46, 47, 48, 55, 67, 71, 74, 74, 92, 97, 104, 104, 114, 128, 140, 149, 153, 158, 193, 207, 232, 234, 251, 256, 266, 274, 298, 308, 313, 316, 329, 340, 373, 382, 393, 396, 414, 415, 455, 461, 538, 542, 561, 575], "q = (0, 0, 1/2)": [-118, 35, 49, 54, 58, 65, 74, 81, 85, 91, 95, 103, 104, 109, 111, 143, 151, 151, 162, 192, 207, 230, 240, 250, 261, 264, 288, 299, 303, 314, 315, 338, 342, 375, 384, 388, 394, 406, 418, 477, 496, 504, 507, 572, 572], "q = (1/2, 1/2, 0)": [-81, 26, 43, 73, 81, 82, 87, 89, 95, 100, 110, 111, 118, 132, 136, 142, 150, 162, 166, 167, 172, 191, 199, 213, 225, 245, 247, 264, 266, 313, 318, 334, 344, 373, 374, 389, 401, 427, 430, 470, 473, 502, 516, 543, 556], "q = (1/2, 1/2, 1/2)": [-68, 45, 55, 66, 69, 84, 88, 97, 100, 104, 107, 109, 116, 123, 126, 136, 143, 165, 168, 176, 193, 203, 208, 217, 226, 245, 250, 258, 275, 303, 309, 336, 354, 368, 369, 393, 395, 437, 442, 458, 463, 505, 521, 541, 551], "q = (1, 0, 0)": [27, 29, 49, 50, 54, 73, 78, 80, 86, 89, 92, 97, 100, 115, 141, 144, 145, 179, 183, 199, 201, 220, 227, 257, 261, 272, 278, 312, 324, 324, 328, 330, 332, 356, 364, 379, 381, 394, 414, 433, 459, 522, 532, 596, 600]}, "dispersion_cm-1": {"(ζ, 0, 0)": {"ζ = 0": [0, 0, 0, 58, 63, 67, 83, 85, 86, 90, 95, 103, 112, 115, 122, 148, 150, 171, 184, 196, 210, 222, 237, 252, 266, 269, 277, 303, 319, 329, 336, 336, 343, 344, 370, 377, 386, 389, 406, 431, 463, 514, 537, 595, 601], "ζ = 1/2*": [17, 18, 34, 55, 57, 69, 81, 82, 89, 90, 94, 98, 106, 115, 130, 146, 150, 174, 184, 197, 205, 219, 233, 254, 263, 271, 278, 309, 319, 326, 330, 334, 338, 352, 367, 377, 384, 392, 410, 432, 461, 518, 535, 596, 600], "ζ = 1": [27, 29, 49, 50, 54, 73, 78, 80, 86, 89, 92, 97, 100, 115, 141, 144, 145, 179, 183, 199, 201, 220, 227, 257, 261, 272, 278, 312, 324, 324, 328, 330, 332, 356, 364, 379, 381, 394, 414, 433, 459, 522, 532, 596, 600]}, "(0, ζ, 0)": {"ζ = 0": [0, 0, 0, 58, 61, 64, 83, 84, 86, 90, 92, 95, 104, 113, 115, 147, 150, 153, 171, 197, 208, 210, 224, 253, 254, 274, 295, 303, 318, 334, 336, 339, 344, 369, 370, 384, 388, 404, 414, 454, 486, 496, 524, 547, 595], "ζ = 1/2*": [-81, 26, 43, 73, 80, 84, 85, 89, 95, 103, 106, 113, 118, 131, 136, 143, 149, 162, 166, 167, 172, 190, 199, 216, 224, 245, 247, 263, 266, 315, 316, 336, 343, 373, 374, 390, 400, 428, 429, 470, 473, 502, 517, 543, 556], "ζ = 1": [27, 29, 49, 50, 54, 73, 78, 80, 86, 89, 92, 97, 100, 115, 141, 144, 145, 179, 183, 199, 201, 220, 227, 257, 261, 272, 278, 312, 324, 324, 328, 330, 332, 356, 364, 379, 381, 394, 414, 433, 459, 522, 532, 596, 600]}, "(0, 0, ζ)": {"ζ = 0": [0, 0, 0, 58, 63, 70, 83, 86, 86, 90, 93, 103, 111, 112, 115, 150, 153, 171, 176, 196, 210, 219, 232, 252, 258, 269, 295, 303, 319, 334, 336, 339, 344, 350, 377, 381, 389, 400, 431, 452, 484, 507, 514, 551, 595], "ζ = 1/4*": [-38, 22, 27, 49, 64, 68, 74, 78, 83, 86, 93, 99, 111, 115, 122, 131, 149, 169, 174, 194, 205, 219, 231, 253, 260, 269, 286, 305, 310, 320, 327, 338, 342, 371, 376, 383, 395, 403, 423, 465, 489, 505, 513, 557, 588], "ζ = 1/2": [-118, 35, 49, 54, 58, 65, 74, 81, 85, 91, 95, 103, 104, 109, 111, 143, 151, 151, 162, 192, 207, 230, 240, 250, 261, 264, 288, 299, 303, 314, 315, 338, 342, 375, 384, 388, 394, 406, 418, 477, 496, 504, 507, 572, 572]}}, "density_of_states": {"bin_width_cm-1": 40, "percent_of_modes": [2, 9, 15, 9, 8, 6, 8, 6, 6, 9, 4, 4, 3, 4, 2], "percent_imaginary": 2.6}, "mean_frequency_cm-1": null, "zero_point_energy_meV_per_atom": null, "vibrational_entropy_J_per_K_mol_atoms": null, "isochoric_heat_capacity_J_per_K_mol_atoms": null}, "structure": {"cell": {"a": 18.259, "b": 4.041, "c": 6.92, "beta": 97.52}, "sites": [["La", "4c", 0.2437, 0, 0.751], ["Bi", "4c", 0.0774, 0.5328, 0.8745], ["Bi", "4c", 0.0857, 0.997, 0.347], ["O", "2a", 0, 0.9271, 0], ["O", "4c", 0.1024, 0.9452, 0.6813], ["O", "4c", 0.1066, 0.5106, 0.2102], ["O", "4c", 0.1959, 0.4992, 0.9106], ["O", "4c", 0.2016, 0.0071, 0.3874]], "relaxed_in": "r²SCAN", "starting_structure": "a calculated one from the Alexandria database"}, "ground_state": {"method": "r²SCAN", "program": "our DFT code", "energy_above_hull_meV_per_atom": 58, "magnetic_order": "none"}, "notes_on_the_results": {"notes": ["There are imaginary modes at 4 of the 6 wavevectors that were calculated. The lowest calculated mode is 120i cm⁻¹ at q = (1, 0, 1/2). It has 83% of its kinetic energy on O and 16% on Bi. O moves furthest. So the crystal would distort at 0 K, unless zero-point motion prevents it. Heat can make such a structure stable, which harmonic phonons can't show.", "The sums over the modes don't count as values, since they need every mode to be real. With every imaginary mode, which is 2.6% of all, taken as a real one of the same size, the sums over the zone give a mean frequency of 245 cm⁻¹, a zero-point energy of 45.6 meV per atom, and at 298 K an entropy of 28.8 and a heat capacity of 21.6 J/(K·mol of atoms)."]}, "run_times": {"this_property": ["Our DFT code, r²SCAN single point (15 atoms, 120 k-points): 72 s on 4 vCPUs (Intel Xeon).", "Our DFT code, r²SCAN single point, 209 runs: from 12 s (15 atoms, 120 k-points) to 98 s (30 atoms, 60 k-points) on 16 vCPUs, summing to 1.8 h.", "Our DFT code, r²SCAN DFPT permittivity and Born charges with their ground state (15 atoms, 80 k-points, further k-points of its own for the field's response): 96 s on 4 vCPUs (Intel Xeon 6975P-C).", "phonopy, phonon spectrum and thermal properties from given force constants (15 atoms): 13 s on 4 vCPUs (Intel Xeon).", "phonopy, phonon density of states from given force constants (15 atoms): 5 s on 4 vCPUs (Intel Xeon).", "phonopy, phonon dispersion from given force constants (15 atoms): 1 s on 4 vCPUs (Intel Xeon).", "Together these used 29 vCPU-hours."]}}